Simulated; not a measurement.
{"formula": "Ba4TeSe2S", "space_group": "Imma", "property": "band gap under pressure", "method": {"name": "r²SCAN+rVV10, from cells of slightly less and more volume with the shape and atoms relaxed, at 0 K", "program": "dft", "known_error": "In our tests of r²SCAN on nine mostly stiff crystals without moments, the gap's dE/d ln V was on average 1.0 eV from the measured one and its dE/dP 7 meV per GPa, though a soft crystal's error per GPa can be many times that."}, "notes": ["The slopes leave out spin–orbit coupling, which can change them.", "The remaining notes are on the crystal's structure and ground state.", "The gap in r²SCAN+rVV10 is typically 20 to 30% too narrow, by our tests.", "With spin–orbit coupling a gap in r²SCAN+rVV10 is usually too narrow, so it needn't be nearer the real one than the gap without."], "structure": {"cell": {"a": 9.42, "b": 9.427, "c": 13.33}, "sites": [["Ba", "8h", 0, 0.01, 0.747], ["Ba", "8i", 0.2448, 0.25, 0.5047], ["Te", "4c", 0.25, 0.25, 0.25], ["Se", "4a", 0, 0, 0], ["Se", "4d", 0.25, 0.25, 0.75], ["S", "4b", 0, 0, 0.5]], "relaxed_in": "r²SCAN+rVV10", "starting_structure": "a calculated one from the Alexandria database"}, "values": {"gap_slope_with_pressure_meV_per_GPa": -50.2, "gap_slope_with_log_volume_eV": 1.97, "least_direct_gap_slope_with_log_volume_eV": 1.97, "hydrostatic_bulk_modulus_GPa": 39.3}, "ground_state": {"method": "r²SCAN+rVV10", "program": "dft", "energy_above_hull_meV_per_atom": 32, "band_gap_eV": 2.11, "band_gap_with_spin_orbit_eV": 1.93, "magnetic_order": "none"}, "notes_on_the_results": {"notes": ["With 2% less and more volume (steps of 0.02 in ln V), and the shape and atoms relaxed, the pressure changes by +0.82 and −0.75 GPa, which is a bulk modulus of 39.3 GPa. Each 1% of volume changes a by 0.33%, b by 0.33% and c by 0.34%.", "The r²SCAN+rVV10 gap changes by −41 meV when squeezed and by +38 meV when stretched, so dE/d ln V is 1.97 eV and dE/dP is −50.2 meV per GPa.", "The gap stays direct, so the least direct gap has nearly the same slope."]}, "run_times": {"this_property": ["r²SCAN+rVV10 relaxation in a fixed cell, 6 runs (16 atoms, 72 k-points): from 9 s (1 step) to 27 s (3 steps) on 16 vCPUs, summing to 1.9 min.", "r²SCAN+rVV10 single point with band energies, 3 runs (16 atoms, 16 k-points, bands at 36 k-points): 8 to 29 s each on 16 vCPUs, summing to 63 s.", "Together these used 48 vCPU-minutes."]}}